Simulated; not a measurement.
{"what": "the Cl 2p, Hf 4f and O 1s XPS lines at a defect", "defect": "a dangling bond on O, backed by one Hf", "passivant": "Cl in place of the O", "place": "1.3 Å into the amorphous HfO₂ from interface 1, monolayer WSe₂ under amorphous HfO₂", "stack": "amorphous HfO₂ on monolayer WSe₂", "series": ["XPS lines: one dangling bond's passivants (at H205, a dangling bond on O, backed by one Hf) in a stack of amorphous HfO₂ on monolayer WSe₂, by the passivant", "XPS lines: Cl in place of the O on the dangling bonds in a stack of amorphous HfO₂ on monolayer WSe₂"], "model": "The clean cell has 210 atoms and is 13.2 × 11.4 Å in the plane. It repeats 6 Å of monolayer WSe₂ and 14 Å of amorphous HfO₂, with no vacuum. The periodic stack alternates unstrained monolayer WSe₂ with amorphous HfO₂, whose outermost O atoms are 12 Å apart, across van der Waals gaps. Two Se atoms have weak bonds, of 3.2 and 3.3 Å, to exposed Hf. The oxide's faces have 2.7 hydroxyl groups per nm². The oxide was melted and quenched alone, between flat walls, on the learned potential NEP89, and then annealed on the learned potential PET-MAD, while a restraint kept the film from polarising along the normal. This one was chosen from 8 that r²SCAN+rVV10 relaxed, by their energies, gaps, built-in fields and odd coordinations. r²SCAN+rVV10 aged it by keeping whichever of 126 local disturbances lowered it, and relaxed its atoms and its period. It is one model of many possible local structures.", "method": "XPS binding energies by ΔSCF in VASP 6.6.1, with plane waves to 420 eV and PAW potentials, in the screened hybrid HSE06, the meta-GGA r²SCAN and the GGA PBEsol, each self-consistent. A binding energy is the total energy with one core electron taken from one atom, less the ground state's, with the atoms held. The valence electrons relax about the hole. The hole is spherical and has no spin, and the other core electrons are frozen, so there are no multiplets, spin–orbit splittings, satellites or widths. The structures were relaxed beforehand in our DFT code's HSE06 with D3(BJ). The runs have the one k-point (¼, ¼, ¼). The electron leaves the cell, and the hole's periodic images are removed by this study's own solution of Komsa and Pasquarello's model, with the layers' calculated optical permittivities. That leaves a lone hole at its nearest interface, with the thick layer on each side going on for ever, and with any layer of under 8.5 Å between them as it is. No layer has free carriers. That model has 0.9 Å of vacuum on each side of the monolayer, which best fitted the calculated potential about holes in such stacks. The defect has the lowest form that a search found near its site, from starts that were built by rule or proposed by learned potentials. It's named as it was built, and its bonds show what it became. Only a few of the added and near atoms have a hole. Most near ones were picked for a bond to an added atom or for the largest change of their potential in our DFT code, so they aren't typical. Each charge has the spin that a search for lower electronic states found in our DFT code, and keeps it with the hole. Of the charges that stayed at the defect, those given are up to three that HSE06 has lowest as the Fermi level crosses the gap of monolayer WSe₂, with the one at its top, and the neutral one of a bare O vacancy. None under −4 was tried, and those over +4 only for some impurities and added protons. The defect's own images are removed by that model too, with static permittivities, and its cell is lined up with the clean stack at the far atoms. The PAW files are Cl_GW, H, Hf_sv_GW, O, Se_GW and W_sv_GW. VASP's warning from BRMIX comes once, as a charged cell's run starts from neutral atoms' densities, and is harmless there. Where mixing didn't settle, a run went on by direct minimisation, and any error from FEXCP is that first try's.", "known_errors": "Against measurements, this study's HSE06 values (r²SCAN's at metals) were off on average by 0.32 eV (28.4%) in 55 shifts of atoms at interfaces or defects (with the right sign in 50 of the 51 of 0.3 eV or more), 0.33 eV (12.1%) in 16 shifts between layers (with the right sign in 16 of the 16 of 0.3 eV or more) and 0.42 eV (42% of a typical shift of 1 eV) in 38 lines counted from another element's or from a metal's Fermi level. Our marks are 25% with nine right signs in ten for each of the first two groups, and 0.5 eV for the third. By those, the first misses. Without GeO₂'s values, whose miss led us to change Ge's PAW file, the first group was 0.29 eV (26.6%) off, and the first misses. 49 more measured values have no calculated one. A measured peak's assignment to a bonding is itself often inferred, and some were measured on another shell, as Ga's and Ge's 3d. Of the shifts in the first two groups, O's 12 were 0.50 eV (32.1%) off. As a test of the frozen core, HSE06's shifts between gas molecules were set against all-electron ΔSCF in PySCF: Cl 2p was, on average over 2 shifts, 0.04 eV (4%) too large; Hf 4f was, on average over 3 shifts, 0.29 eV (21%) too large; O 1s was, on average over 15 shifts, 0.02 eV (1%) off. In r²SCAN, a cell of twice the area moved six shifts in three clean stacks by up to 0.04 eV (4% of a shift of 1 eV), and a 4 × 4 mesh of k-points by up to 0.01. A shift between two layers includes this model's interface dipole. Its error can only be judged from the band offsets, which have the functional's own error too. Over this study's defects the size checks average 0.02, 0.03 and 0.07 eV at charges 0, ±1 and ±2 (about 9, 3 and 6% of the initial-state changes), though far-reaching forms have none. At ±3 and ±4, where few have one, the correction for the defect's images averages 0.4 eV (25%). No higher charge has one, so those are the least sure. ", "conventions": "A shift is positive where the binding energy is higher, and counts from a layer's mean line in the clean stack: Hf 4f and O 1s from that of the amorphous HfO₂. A mean line is that of the layer's regular inner atoms, with their mean initial state and the mean screening of up to three of them. A shift's initial-state part is that of the core's Kohn–Sham level in the ground state, and its final-state part is the rest, which comes from how the hole is screened. Each binding energy is calculated as a difference from the same line in a gas, and put on an absolute scale by the measured Cl 2p₃/₂ at 207.22 eV in HCl (as given in Jolly, Lawrence Berkeley Laboratory report LBL-2565, 1974, on an old scale that is probably about 0.2 eV low) and O 1s at 539.9 eV in H₂O (as given in Huang, J. Chem. Theory Comput., 20, 7990, 2024). A shift uses no measured value. The valence edge of monolayer WSe₂ is the lone sheet's, at the layer's middle in the clean stack, in each functional's own bands, and a crystal's includes spin–orbit coupling. Its distance from this cell's last filled level is our DFT code's, with r²SCAN's for PBEsol. A measurement from the Fermi level is higher by that level's height over the edge. An IAO charge is an atom's charge in our DFT code's intrinsic atomic orbitals, in HSE06, without the hole. Atoms keep their numbers in the clean stack. A depth counts from the plane that divides two layers, which an interface's own atoms can lie on either side of. Interface 1 is monolayer WSe₂ under amorphous HfO₂. Interface 2 is monolayer WSe₂ over amorphous HfO₂. Added atoms follow the last. A change is an atom's binding energy with the defect, less its own in the clean stack. Places in Å count from the defect's centre, with z across the layers.", "mean_lines_of_the_clean_stack": [{"line": "Hf 4f", "layer": "amorphous HfO₂", "inner_atoms": 29, "of_which_a_hole_counts_in_the_mean": 3, "shift_eV": "the zero", "Hf 4f binding energy from the valence edge of monolayer WSe₂, less that of gaseous HfF₄ from the vacuum, eV": {"HSE06": -9.31, "r²SCAN": -9.08, "PBEsol": -8.93}, "standard_deviation_of_their_initial_state_shifts_in_PBEsol_eV": 0.28, "slope_of_the_layer's_initial_state_shifts_along_z_in_PBEsol_eV_per_nm": -0.06, "part of the line that is screening by the other layers, in the continuum model, eV": 0.0}, {"line": "O 1s", "layer": "amorphous HfO₂", "inner_atoms": 68, "of_which_a_hole_counts_in_the_mean": 3, "shift_eV": "the zero", "O 1s binding energy from the valence edge of monolayer WSe₂, eV": {"HSE06": 529.74, "r²SCAN": 529.91, "PBEsol": 530.18}, "standard_deviation_of_their_initial_state_shifts_in_PBEsol_eV": 0.26, "slope_of_the_layer's_initial_state_shifts_along_z_in_PBEsol_eV_per_nm": -0.06, "part of the line that is screening by the other layers, in the continuum model, eV": 0.0}], "the_same_atoms_in_the_clean_stack": [{"atom": "Hf51", "place": "2.6 Å into the amorphous HfO₂ from interface 1", "bonds_angstrom": {"O195": 1.921, "O106": 2.089, "O174": 2.178, "O189": 2.19, "O140": 2.286, "O122": 2.363, "O126": 2.383, "O139": 2.75}, "iao_charge": 1.57, "Hf 4f shift, eV": {"HSE06": -0.2, "r²SCAN": -0.19, "PBEsol": -0.19}, "parts_of_PBEsol's_shift_eV": {"initial_state": -0.2, "final_state": 0.01}}, {"atom": "O158", "place": "1.3 Å into the amorphous HfO₂ from interface 1", "bonds_angstrom": {"Hf57": 1.965, "Hf55": 2.0}, "bond_angles_degrees": [108], "iao_charge": -0.78, "O 1s shift, eV": {"HSE06": -0.73, "r²SCAN": -0.68, "PBEsol": -0.63}, "parts_of_PBEsol's_shift_eV": {"initial_state": -0.55, "final_state": -0.08}}], "with_the_defect": [{"charge": "0", "net_spin_moment_mu_B": 0, "Fermi levels at which our DFT code's HSE06 has it lowest of the charges that stayed at the defect, in eV over the valence edge of monolayer WSe₂ where that layer comes nearest, in a gap of 1.75 eV": [0.0, 1.75], "place": "1.2 Å into the amorphous HfO₂ from interface 1", "new_bonds_angstrom": {"Hf51–Cl211": 2.38, "Hf64–O194": 2.51}, "broken_bonds_angstrom": {"Hf80–O194": 3.22, "Hf89–O175": 2.83}, "atoms_with_a_hole": [{"atom": "Cl211", "which": "added", "place": "1.2 Å into the amorphous HfO₂ from interface 1", "bonds_angstrom": {"Hf51": 2.38}, "iao_charge": -0.38, "Cl 2p₃/₂ binding energy from the valence edge of monolayer WSe₂, eV": {"HSE06": 197.08, "r²SCAN": 197.26, "PBEsol": 197.49}}, {"atom": "Hf51", "which": "bonded to the added Cl", "place": "2.8 Å into the amorphous HfO₂ from interface 1", "bonds_angstrom": {"O106": 2.049, "O189": 2.16, "O174": 2.195, "O140": 2.204, "O122": 2.32, "Cl211": 2.38, "O139": 2.483, "O126": 2.502}, "iao_charge": 1.48, "Hf 4f shift, eV": {"HSE06": 0.04, "r²SCAN": 0.04, "PBEsol": 0.03}, "parts_of_PBEsol's_shift_eV": {"initial_state": 0.19, "final_state": -0.16}, "change_eV": {"HSE06": 0.25, "r²SCAN": 0.24, "PBEsol": 0.22}, "parts_of_PBEsol's_change_eV": {"initial_state": 0.4, "final_state": -0.18}}, {"atom": "O158", "which": "3.0 Å from the defect's centre", "place": "1.2 Å into the amorphous HfO₂ from interface 1", "bonds_angstrom": {"Hf57": 1.934, "Hf55": 1.976}, "bond_angles_degrees": [109], "iao_charge": -0.74, "O 1s shift, eV": {"HSE06": -0.97, "r²SCAN": -0.93, "PBEsol": -0.87}, "parts_of_PBEsol's_shift_eV": {"initial_state": -0.76, "final_state": -0.11}, "change_eV": {"HSE06": -0.25, "r²SCAN": -0.25, "PBEsol": -0.24}, "parts_of_PBEsol's_change_eV": {"initial_state": -0.21, "final_state": -0.03}}], "near_atoms_angstrom": {"Cl211": [0.0, 0.0, 0.0], "Hf51": [0.83, -1.54, 1.62], "O174": [-1.11, -2.5, 1.27], "O158": [1.3, 2.75, 0.06], "Se30": [-1.08, 1.13, -2.78], "O126": [2.29, 0.41, 2.21], "Se15": [0.58, -1.76, -2.76], "O189": [0.03, -0.5, 3.33], "O122": [2.91, -1.63, 0.59], "O110": [-1.32, 1.7, 2.69], "O107": [-1.99, 2.86, 0.18], "Se2": [2.22, 1.11, -2.72], "Hf55": [-0.27, 3.55, 0.94], "Hf57": [2.61, 2.32, 1.42], "O197": [-3.15, 0.12, 2.07], "O106": [1.25, -3.44, 0.99], "Hf72": [-1.89, 0.04, 3.72]}, "PBEsol's initial-state changes of the near atoms' lines, with no hole, eV": {"Hf51 4f": 0.4, "O174 1s": 0.09, "O158 1s": -0.21, "Se30 3d": -0.04, "O126 1s": -0.05, "Se15 3d": -0.01, "O189 1s": 0.08, "O122 1s": 0.02, "O110 1s": 0.03, "O107 1s": -0.04, "Se2 3d": -0.04, "Hf55 4f": -0.04, "Hf57 4f": 0.0, "O197 1s": -0.05, "O106 1s": 0.02, "Hf72 4f": -0.04}}], "agreement_of_the_functionals_on_the_changes": {"margin": 0.1, "all methods": {"on_each_atom's_sign": {"agree": 2, "disagree": 0}, "on_each_pair's_order": {"agree": 1, "disagree": 0}}, "r²SCAN against HSE06": {"on_each_atom's_sign": {"agree": 2, "disagree": 0}, "on_each_pair's_order": {"agree": 1, "disagree": 0}, "mean_difference": -0.005, "mean_absolute_difference_as_percent_of_the_mean_size": 2.0, "mean_absolute_difference_in_changes_between_atoms_as_percent_of_their_mean_size": 2.0}, "PBEsol against HSE06": {"on_each_atom's_sign": {"agree": 2, "disagree": 0}, "on_each_pair's_order": {"agree": 1, "disagree": 0}, "mean_difference": -0.01, "mean_absolute_difference_as_percent_of_the_mean_size": 8.0, "mean_absolute_difference_in_changes_between_atoms_as_percent_of_their_mean_size": 8.0}}, "median minutes for one hole on 32 CPUs, with each functional starting from the last one's orbitals": {"PBEsol": 6.7, "r²SCAN": 6.2, "HSE06": 37.5}, "run_times": ["single points of the ground state in VASP, in PBEsol, then r²SCAN, then HSE06, 2 runs (209 to 210 atoms): 3,551 to 3,666 s each on 32 vCPUs (AMD EPYC, Intel Xeon).", "single points with a core hole in VASP, in PBEsol, then r²SCAN, then HSE06, 11 runs (209 to 210 atoms): 1,715 to 4,719 s each on 32 vCPUs (AMD EPYC, Intel Xeon)."]}